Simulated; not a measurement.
{"formula": "Ir8PdZnB6", "space_group": "Pmmm", "property": "orbital make-up of the electronic states", "method": {"name": "r²SCAN, with Löwdin's projections of the states", "program": "our DFT code", "known_error": "In our tests on 61 crystals, our DFT code and VASP agreed within 0.05 eV on a centre and 1 point on a share nine times in ten, but another choice of orbitals often changes a share by 10 to 60% of itself, and typically moves a centre by 0.1 eV, or by 0.3 for an early metal's d and 0.7 for a metal's p."}, "notes": ["Our DFT code projects the states on free atoms' orbitals, made orthogonal by Löwdin's method, and our own script averages over energy, so counts and shares are approximate.", "A shell's centre is the mean energy of the middle 80% of its filled states, over all its element's atoms, and its marks are the means around their 10% and 90% points. Its count includes its share of the bonds, so a formally empty shell has one too.", "In our tests against measurement (in arXiv:1505.05245 and arXiv:2007.11150), r²SCAN put the d states of Zn and Cd 1.6 to 3.2 eV too high.", "Energies are from the Fermi level, and states are counted down to −12 eV, or −17 for Zn 3d and B 2p. A shell may have gaps between its marks, so its centre is a mean and needn't be a level. Weight in a distant band can pull a mark far out, and the centre too.", "Densities of states are of both spins, and are converged to about 5%, except beside narrow peaks and in dips. Those at the Fermi level are averaged over about 0.1 eV, so beside a steep edge they take in its tail.", "The rest of the states lies in shells that aren't named, such as most elements' outer s, or in no orbital, as between the atoms. Most metals' empty p shells aren't projected on, so their neighbours' counts and shares take in part of that weight.", "These states are calculated without spin–orbit coupling, which would split Ir 5d."], "structure": {"cell": {"a": 2.789, "b": 2.824, "c": 23.534}, "sites": [["Ir", "2q", 0, 0, 0.3053], ["Ir", "2r", 0, 0.5, 0.4169], ["Ir", "2s", 0.5, 0, 0.1957], ["Ir", "2t", 0.5, 0.5, 0.0876], ["Pd", "1a", 0, 0, 0], ["Zn", "1d", 0.5, 0, 0.5], ["B", "2q", 0, 0, 0.1264], ["B", "2s", 0.5, 0, 0.3794], ["B", "2t", 0.5, 0.5, 0.2624]], "relaxed_in": "r²SCAN", "starting_structure": "a calculated one, made by putting other elements into a structure from the Materials Project or the Crystallography Open Database and relaxing it with the learned potential PET-OMat"}, "values": {"filled_shells": {"Ir 5d": {"electrons_per_atom": 7.9, "centre_eV": -3.9, "lower_mark_eV": -7.6, "upper_mark_eV": -1.0}, "Pd 4d": {"electrons_per_atom": 9.3, "centre_eV": -2.73, "lower_mark_eV": -4.9, "upper_mark_eV": -0.6}, "Zn 3d": {"electrons_per_atom": 10.0, "centre_eV": -7.59, "lower_mark_eV": -8.1, "upper_mark_eV": -6.8}, "B 2p": {"electrons_per_atom": 2.5, "centre_eV": -5.41, "lower_mark_eV": -8.8, "upper_mark_eV": -2.0}}, "states_at_the_fermi_level_per_eV_per_atom": 0.38, "mean_states_per_eV_per_atom_in_ranges_from_the_fermi_level": {"−1.5 to 0 eV": 0.6, "−0.3 to 0 eV": 0.44, "0 to 0.3 eV": 0.34, "0 to 1.5 eV": 0.29}, "shares_at_the_fermi_level_percent": {"Ir 5d": 63, "Pd 4d": 16, "B 2p": 11, "the rest": 9}, "states_at_the_fermi_level_per_eV_per_atom_of_its_element": {"Ir 5d": 0.48, "Pd 4d": 1.0, "Zn 3d": 0.012, "B 2p": 0.11}}, "ground_state": {"method": "r²SCAN", "program": "our DFT code", "energy_above_hull_meV_per_atom": 49, "magnetic_order": "none"}, "notes_on_the_results": {"notes": ["Within 1.5 eV of the Fermi level the density of states, per eV and atom and averaged over about 0.1 eV, is highest (0.73) at −1.40 eV. Within 1.5 eV of the Fermi level it is lowest (0.24) at +0.65 eV."]}, "run_times": {"this_property": ["Our DFT code, r²SCAN single point with density of states (16 atoms, 507 k-points, 1,587-point k-mesh for the density of states): 42 s on 16 vCPUs (AMD EPYC)."]}}